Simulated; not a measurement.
{"formula": "La2CuO4", "space_group": "Cmce", "property": "band gap and magnetic moments under pressure", "method": {"name": "r²SCAN, from cells of slightly less and more volume with the shape and atoms relaxed, at 0 K", "program": "dft", "known_error": "In our tests of r²SCAN on nine mostly stiff crystals without moments, the gap's dE/d ln V was on average 1.0 eV from the measured one and its dE/dP 7 meV per GPa, though a soft crystal's error per GPa can be many times that, and those tests say nothing of a magnet's slopes."}, "notes": ["The remaining notes are on the crystal's structure and ground state.", "A real form can lie above another if it is made at high pressure or temperature. DFT can also misrank two forms, as r²SCAN puts rutile above anatase, and hcp Co above bcc.", "r²SCAN can choose the wrong magnetic order, or give one to a crystal that really has none."], "caution": "Some of these results are doubtful; see the notes after them.", "structure": {"cell": {"a": 5.313, "b": 13.168, "c": 5.447}, "sites": [["La", "8f", 0, 0.1389, 0.4888], ["Cu", "4a", 0, 0, 0], ["O", "8e", 0.25, 0.4911, 0.25], ["O", "8f", 0, 0.1858, 0.0508]], "relaxed_in": "r²SCAN", "starting_structure": "a measured one from the Crystallography Open Database"}, "values": {"gap_slope_with_pressure_meV_per_GPa": 5.8, "gap_slope_with_log_volume_eV": -0.77, "least_direct_gap_slope_with_log_volume_eV": -0.17, "log_moment_slope_with_log_volume": 0.4, "hydrostatic_bulk_modulus_GPa": 133}, "measured": ["Measured: bulk modulus 135 GPa (orthorhombic, powder, neutron diffraction).", "Measured: bulk modulus 112.5 GPa (orthorhombic, single crystal, 297 K, from single-crystal elastic constants, resonant ultrasound).", "Measured: bulk modulus 150 GPa (orthorhombic, powder, energy-dispersive synchrotron X-ray diffraction)."], "ground_state": {"method": "r²SCAN", "program": "dft", "energy_above_hull_meV_per_atom": 25, "band_gap_eV": 0.86, "magnetic_order": "antiferromagnetic"}, "notes_on_the_results": {"notes": ["With 2% less and more volume (steps of 0.02 in ln V), and the shape and atoms relaxed, in the same magnetic order, the pressure changes by +2.77 and −2.53 GPa, which is a bulk modulus of 133 GPa. Each 1% of volume changes a by 0.24%, b by 0.23% and c by 0.53%.", "The r²SCAN gap changes by +12 meV when squeezed and by −19 meV when stretched, so dE/d ln V is −0.77 eV and dE/dP is 5.8 meV per GPa. The two sides differ, so that slope is rough.", "The least direct gap changes by +3 meV when squeezed and by −4 meV when stretched, so its dE/d ln V is −0.17 eV and its dE/dP is 1.3 meV per GPa.", "The integral of the spin density's size, which is 0.10 μB per atom, changes by −0.83% when squeezed and by +0.75% when stretched, so d ln m/d ln V is 0.40.", "A slope of under 1 eV in the volume is within the method's error, so even its sign is unsure.", "The remaining notes are on the crystal's structure and ground state.", "The crystal lies 25 meV per atom above another structure of this formula, one from the Materials Project in space group I4/mmm.", "Without a U, the gap in r²SCAN of a compound with moments on an open d shell can be several times too narrow."]}, "run_times": {"this_property": ["r²SCAN relaxation in a fixed cell, 8 runs (14 atoms, 200 k-points, spin-polarised): from 41 s (3 steps) to 2.4 min (7 steps) on 16 vCPUs, summing to 14 min.", "r²SCAN single point with band energies, 3 runs (14 atoms, 200 k-points, bands at 66 k-points, spin-polarised): 20 to 47 s each on 16 vCPUs (AMD EPYC), summing to 1.7 min.", "Together these used 4.2 vCPU-hours."]}}